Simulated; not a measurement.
{"formula": "La5FeAu2", "space_group": "Pbam", "property": "relaxed structure and formation energy", "method": {"name": "r²SCAN", "program": "our DFT code", "known_error": "On magnetic metals in our tests, it missed measured formation enthalpies by 0.08 eV per atom and volumes by 2% on average. Its competing phases and elements may have used any of our builds. Put on one zero, their energies agreed within 0.13 meV per atom in nine of ten, but about one magnetic run in fifty ended in another state."}, "notes": ["A learned potential took the relaxation's first steps, and DFT finished it. No distortion of lower symmetry was looked for, except any that an order of spins or orbitals brings, so the crystal may be unstable against one.", "The values with spin–orbit coupling rest on a further run, with no atom moved and the spins started along c. All the others leave it out. In our tests on six compounds, our DFT code and VASP differed by 0.01 eV per atom on average in the coupling's effect on the formation energy.", "The hull is built from a list of measured and predicted phases of these elements, in the same method. Most of those were relaxed by a learned potential and then loosely by DFT, which in a few left the potential's cell as it was.", "In our tests the cohesive energies of 22 transition metals missed by 0.4 eV per atom on average, and a compound carries its elements' errors in proportion.", "The states at the Fermi level are averaged over about 0.1 eV.", "A label such as La1 counts that element's sites, in the structure's order.", "The formation energy is relative to double hcp La, ferromagnetic bcc Fe and fcc Au.", "Our list of phases has no other structure of this formula, so none was compared.", "r²SCAN puts the magnetic metals Cr, Fe and Co too low in energy beside many of their compounds, so one that has been made can seem unstable, most of all where that element is among its competing phases. In our tests, the formation energies of CoSb, Co₂P, Zr₂Co, HfCo₂, FeGe, FeSi and Cr₃Si lay about 0.1 to 0.2 eV per atom above measured ones, but those of Pt's alloys with Cr or Fe (CrPt₃, FePt, FePt₃ and Fe₃Pt) lay about as far below.", "r²SCAN can give a metal moments that are too large, or that the real one lacks, and can choose the wrong order."], "caution": "Some of these results are doubtful; see the notes after them.", "values": {"formation_energy_eV_per_atom": -0.393, "energy_above_hull_meV_per_atom": 81, "cohesive_energy_eV_per_atom": 4.29, "band_gap_eV": 0.0, "states_at_fermi_level_per_eV_per_atom": 0.87, "unenhanced_sommerfeld_coefficient_mJ_per_K2_per_mol_of_atoms": 2.04, "density_g_per_cm3": 8.31, "volume_Å3_per_atom": 28.6, "magnetic_order": "antiferromagnetic", "kind_of_order_is_decided_in_this_method": true, "net_moment_μB_per_formula_unit": 0.0, "formation_energy_with_spin_orbit_eV_per_atom": -0.409, "band_gap_with_spin_orbit_eV": 0.0, "states_at_fermi_level_with_spin_orbit_per_eV_per_atom": 0.87, "dimensions_of_bonding": 3, "is_polar": false, "nearest_neighbours_Å": {"La–Fe": 2.45, "La–Au": 3.12}, "neighbours": {"La1": "4 Au at 3.12 Å and 8 La (4 at 3.66, 2 at 3.73 and 2 at 3.75 Å)", "La2": "1 Fe at 2.45 Å, 4 Au (2 at 3.39 and 2 at 3.44 Å) and 8 La at 3.73 to 3.96 Å", "La3": "2 Fe at 2.99 Å, 3 Au (1 at 3.12, 1 at 3.38 and 1 at 3.39 Å) and 9 La at 3.54 to 3.96 Å", "Fe": "6 La (2 at 2.45 and 4 at 2.99 Å, the nearest two 180° apart) [octahedron, uneven bonds, angles 73 to 107°]", "Au": "9 La at 3.12 to 3.44 Å"}, "shortest_distances_of_other_pairs_Å": {"Au–Au": 3.95}, "lowest_mixture_of_other_formulas": [{"formula": "La2Au", "space_group": "Pnma", "share_of_atoms": 0.75, "formation_energy_eV_per_atom": -0.632, "structure_is_from": "the Materials Project"}, {"formula": "Fe", "share_of_atoms": 0.125}, {"formula": "La", "share_of_atoms": 0.125}], "energy_above_that_mixture_meV_per_atom": 81}, "structure": {"cell": {"a": 8.217, "b": 11.556, "c": 4.819}, "sites": [["La", "2a", 0, 0, 0], ["La", "4g", 0.1327, 0.3104, 0], ["La", "4h", 0.1843, 0.5795, 0.5], ["Fe", "2c", 0, 0.5, 0], ["Au", "4h", 0.0791, 0.8387, 0.5]], "relaxed_in": "r²SCAN", "before_relaxation": {"source": "a calculated one from the Alexandria database", "space_group": "Pbam", "cell": {"a": 9.078, "b": 12.398, "c": 4.147}, "sites": [["La", "2a", 0, 0, 0], ["La", "4g", 0.1399, 0.3016, 0], ["La", "4h", 0.1722, 0.5732, 0.5], ["Fe", "2c", 0, 0.5, 0], ["Au", "4h", 0.0764, 0.8239, 0.5]]}}, "notes_on_the_results": {"notes": ["The crystal's relaxation moved far from the starting structure."]}, "run_times": {"relaxation_and_ground_state": ["The learned potential PET-OMat, first guess at the structure, which DFT may not use (16 atoms): 9 s on 4 vCPUs (AMD EPYC).", "Our DFT code, r²SCAN single point, 2 runs (16 atoms): 32 s (96 k-points, light settings) and 70 s (24 k-points, spin-polarised) on 4 vCPUs (AMD EPYC).", "Our DFT code, r²SCAN single point, 24 runs (spin-polarised): from 20 s (16 atoms, 96 k-points, light settings) to 2.8 min (32 atoms, 128 k-points) on 16 vCPUs (AMD EPYC), summing to 28 min.", "Our DFT code, r²SCAN relaxation, 4 runs (spin-polarised): from 61 s (16 atoms, 96 k-points, 3 steps) to 3.4 min (32 atoms, 54 k-points, 6 steps) on 16 vCPUs (AMD EPYC), summing to 7.9 min.", "Our DFT code, r²SCAN single point with band energies (32 atoms, 128 k-points, bands at 74 k-points, spin-polarised): 6.4 min on 16 vCPUs (AMD EPYC).", "Our DFT code, r²SCAN single point with density of states (32 atoms, 24 k-points, 192-point k-mesh for the density of states, spin-polarised): 2.6 min on 16 vCPUs (AMD EPYC).", "Our DFT code, r²SCAN+SOC single point with density of states (32 atoms, 24 k-points, 192-point k-mesh for the density of states): 11 min on 16 vCPUs (AMD EPYC).", "Together these used 15 vCPU-hours."]}}